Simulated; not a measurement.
{"formula": "FrRa2Co2F9", "space_group": "R3m", "property": "Bader charges", "method": {"name": "r²SCAN+U (U = 2.3 eV on Co), with Bader's analysis of the density", "program": "our DFT code", "known_error": "In our tests on over 100 crystals, our DFT code's and VASP's mean charges of an element differed by 0.01 e in the median, and by about 0.3 e at most, in perchlorates, where our DFT code's match a calculation with all the electrons."}, "notes": ["A Bader charge is not an oxidation state: in a salt it's usually smaller, and in an alloy it also counts how the atoms share the space.", "Our own script averages the atoms' charges, and gives any maximum of the density on a bond between two like atoms of a non-metal or metalloid to those atoms.", "The values leave out spin–orbit coupling.", "The remaining notes are on the crystal's structure and ground state.", "Nearly all the compounds of Fr and Ra from which the hull is built are copies of like elements' compounds, so a missing competing phase is likelier than usual.", "In our tests on five chlorides and bromides, the gap in r²SCAN with a U was up to 1.5 eV too narrow. We have tested no fluoride, whose gap may be several eV too narrow.", "r²SCAN+U can choose the wrong magnetic order, or give one to a crystal that really has none."], "structure": {"cell": {"a": 6.012, "c": 21.69}, "sites": [["Fr", "3a", 0, 0, 0], ["Ra", "3a", 0, 0, 0.2151], ["Ra", "3a", 0, 0, 0.4229], ["Co", "3a", 0, 0, 0.6074], ["Co", "3a", 0, 0, 0.8256], ["F", "9b", 0.1591, 0.8409, 0.544], ["F", "9b", 0.1643, 0.8357, 0.3174], ["F", "9b", 0.1659, 0.8341, 0.7804]], "relaxed_in": "r²SCAN+U (U = 2.3 eV on Co)", "starting_structure": "a guess, made by putting other elements into another crystal's structure, with its cell estimated from like compounds, by learned potentials and a fit to DFT's volumes"}, "values": {"mean_charges_e": {"Fr": 0.94, "Ra": 1.77, "Co": 1.52, "F": -0.84}, "mean_basin_volumes_Å3": {"Fr": 31.0, "Ra": 26.3, "Co": 9.3, "F": 13.8}}, "ground_state": {"method": "r²SCAN+U", "program": "our DFT code", "energy_above_hull_meV_per_atom": 7, "magnetic_order": "ferrimagnetic"}, "notes_on_the_results": {"notes": ["The remaining notes are on the crystal's structure and ground state.", "Its opposed Co moments are equal, as in an antiferromagnet, and it counts as ferrimagnetic only because no symmetry relates their sites."]}, "run_times": {"this_property": ["Our DFT code, r²SCAN+U single point with Bader charges (14 atoms, 196 k-points, spin-polarised): 2.5 min on 4 vCPUs (Intel Xeon)."]}}